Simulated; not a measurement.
{"formula": "FeNiSb4", "space_group": "P2/m", "property": "relaxed structure and formation energy", "method": {"name": "r²SCAN", "program": "dft", "known_error": "On magnetic metals in our tests, it missed measured formation enthalpies by 0.08 eV per atom and volumes by 2% on average. Its competing phases and elements may have used any of our builds. Put on one zero, their energies agreed within 0.13 meV per atom in nine of ten, but about one magnetic run in fifty ended in another state."}, "notes": ["A learned potential took the relaxation's first steps, and DFT finished it. No distortion of lower symmetry was looked for, except any that an order of spins or orbitals brings, so the crystal may be unstable against one.", "The values with spin–orbit coupling rest on a further run, with no atom moved and the spins started along c. All the others leave it out.", "The hull is built from a list of measured and predicted phases of these elements, in the same method. Most of those were relaxed by a learned potential and then loosely by DFT, which in a few left the potential's cell as it was.", "In our tests the cohesive energies of 22 transition metals missed by 0.4 eV per atom on average, and a compound carries its elements' errors in proportion.", "The states at the Fermi level are averaged over about 0.1 eV.", "A label such as Sb1 counts that element's sites, in the structure's order.", "Our list of phases has no other structure of this formula, so none was compared.", "The relaxed crystal is itself among the listed phases, one from the Materials Project.", "r²SCAN puts the magnetic metals Cr, Fe and Co too low in energy beside many of their compounds, so one that has been made can seem unstable, most of all where that element is among its competing phases. In our tests, the formation energies of CoSb, Co₂P, Zr₂Co, HfCo₂, FeGe, FeSi and Cr₃Si lay about 0.1 to 0.2 eV per atom above measured ones, but those of Pt's alloys with Cr or Fe (CrPt₃, FePt, FePt₃ and Fe₃Pt) lay about as far below.", "r²SCAN can give a metal moments that are too large, or that the real one lacks, and can choose the wrong order."], "values": {"formation_energy_eV_per_atom": -0.059, "energy_above_hull_meV_per_atom": 41, "cohesive_energy_eV_per_atom": 3.31, "band_gap_eV": 0.0, "states_at_fermi_level_per_eV_per_atom": 0.24, "unenhanced_sommerfeld_coefficient_mJ_per_K2_per_mol_of_atoms": 0.55, "density_g_per_cm3": 8.0, "volume_Å3_per_atom": 20.81, "magnetic_order": "antiferromagnetic", "kind_of_order_is_decided_in_this_method": true, "net_moment_μB_per_formula_unit": 0.0, "formation_energy_with_spin_orbit_eV_per_atom": -0.056, "band_gap_with_spin_orbit_eV": 0.0, "states_at_fermi_level_with_spin_orbit_per_eV_per_atom": 0.23, "dimensions_of_bonding": 3, "is_polar": false, "nearest_neighbours_Å": {"Fe–Sb": 2.54, "Ni–Sb": 2.57}, "neighbours": {"Fe": "6 Sb (2 at 2.54 and 4 at 2.58 Å) [octahedron, angles 86 to 94°]", "Ni": "6 Sb (2 at 2.57 and 4 at 2.58 Å) [octahedron, angles 86 to 94°]", "Sb1": "1 Fe at 2.54 Å, 2 Ni at 2.58 Å and 1 Sb at 2.89 Å", "Sb2": "1 Ni at 2.57 Å, 2 Fe at 2.58 Å and 1 Sb at 2.87 Å"}, "shortest_distances_of_other_pairs_Å": {"Fe–Fe": 3.51, "Ni–Ni": 3.51}, "lowest_mixture_of_other_formulas": [{"formula": "FeNiSb6", "space_group": "C2/m", "share_of_atoms": 0.667, "formation_energy_eV_per_atom": -0.077, "structure_is_from": "the Materials Project"}, {"formula": "NiSb2", "space_group": "Pnnm", "share_of_atoms": 0.25, "formation_energy_eV_per_atom": -0.193, "structure_is_from": "the Materials Project"}, {"formula": "Fe", "share_of_atoms": 0.083}], "energy_above_that_mixture_meV_per_atom": 41}, "measured": ["Measured on Fe0.5Ni0.5Sb2 (alloy, loellingite, Pnnm): density 8.12 g/cm³."], "structure": {"cell": {"a": 5.536, "b": 3.51, "c": 6.425, "beta": 90.32}, "sites": [["Fe", "1a", 0, 0, 0], ["Ni", "1h", 0.5, 0.5, 0.5], ["Sb", "2m", 0.2002, 0, 0.3573], ["Sb", "2n", 0.2979, 0.5, 0.859]], "relaxed_in": "r²SCAN", "before_relaxation": {"source": "a calculated one from the Materials Project", "space_group": "P2/m", "cell": {"a": 5.663, "b": 3.419, "c": 6.459, "beta": 90.3}, "sites": [["Fe", "1a", 0, 0, 0], ["Ni", "1h", 0.5, 0.5, 0.5], ["Sb", "2m", 0.1964, 0, 0.3548], ["Sb", "2n", 0.2992, 0.5, 0.8605]]}}, "notes_on_the_results": {"notes": ["The formation energy is relative to ferromagnetic bcc Fe, ferromagnetic fcc Ni and rhombohedral Sb."]}, "run_times": {"relaxation_and_ground_state": ["r²SCAN single point, 21 runs: from 9 s (6 atoms, 336 k-points, light settings) to 73 s (12 atoms, 336 k-points, spin-polarised) on 4 vCPUs, summing to 11 min.", "r²SCAN single point, 6 runs (spin-polarised, light settings): from 6 s (6 atoms, 360 k-points) to 26 s (24 atoms, 99 k-points) on 16 vCPUs, summing to 99 s.", "r²SCAN single point (12 atoms, 336 k-points, spin-polarised): 4 s on one H100 GPU.", "r²SCAN relaxation, 5 runs (spin-polarised): from 40 s (6 atoms, 288 k-points, 10 steps) to 2.9 min (12 atoms, 150 k-points, 8 steps) on 4 vCPUs, summing to 6.3 min.", "r²SCAN relaxation, 2 runs (6 atoms, 672 k-points, spin-polarised, 7 steps): 29 to 32 s each on 16 vCPUs (AMD EPYC).", "r²SCAN relaxation, 2 runs (12 atoms, 336 k-points, spin-polarised): 6 s (6 steps) and 9 s (10 steps) on one H100 GPU.", "r²SCAN single point with band energies (12 atoms, 336 k-points, bands at 265 k-points, spin-polarised): 54 s on 16 vCPUs (AMD EPYC).", "r²SCAN single point with density of states (12 atoms, 80 k-points, 640-point k-mesh for the density of states, spin-polarised): 4 s on one H100 GPU.", "r²SCAN+SOC single point with density of states (12 atoms, 80 k-points, 640-point k-mesh for the density of states): 64 s on 16 vCPUs (Intel Xeon 6975P-C).", "Together these used 2.4 vCPU-hours and 23 s of an H100."]}}